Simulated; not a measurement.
{"fragment": "Cl", "formula": "Cl", "covered_by": "O*, 10 in the cell, or 9.7 a nm²", "face": "Ir(111)", "about": "Part of a network of reactions for the thermal atomic layer deposition of Ir on itself. The slab was cut from the crystal at rev-vdW-DF2's lattice (a = 3.859 Å), and is 11.1 Å thick, with its lowest 67% of atoms held. In rev-vdW-DF2's tests of this slab with Cl, CO and an adatom, a finer k-mesh than the energies' moved an energy of adsorption by up to 0.02 eV (1.0%), a wider cell (where the site was the same) by 0.05 eV (2.3%), and more held layers by 0.06 eV (2.9%), where the percentages are of those energies' mean size.", "method": "Plane-wave PAW DFT in our DFT code. rev-vdW-DF2 made the structures and vibrations, from starts that learned potentials proposed, and r²SCAN+rVV10, optB88-vdW and RPBE are single points on those structures. optB88-vdW is close kin to rev-vdW-DF2, so their agreement shows little. RPBE has no dispersion, so it binds large fragments too weakly, to the slab and to each other. A star marks what is adsorbed. Energies are electronic, with no zero-point energy unless they say so. PET-MAD ran with D3 dispersion. The slab is Ir96, with its lowest 64 atoms held, in a cell of 1.03 nm² by 27.5 Å, with a dipole correction. Its k-mesh is 2×2 shifted for structures and 3×3 shifted for energies, which are extrapolated from a Gaussian smearing of 0.2 eV. Each energy had a search for lower electronic states. rev-vdW-DF2's also tested for a magnet, and the other methods have spin only where it found one. In a bond or a structure the slab's atoms are marked (s) and the layer's (l), and z is from the slab's highest atom under the layer alone. Atoms count as bonded within 1.22 times the sum of their covalent radii plus 0.1 Å, and hollows of different stacking aren't told apart. Wavenumbers are with the slab held still, so by the reduced mass the stretch of a bond to one of its atoms is too low, by up to about half where that atom is much the lighter. The layer is held still too, so the stretch of a heavy atom's bond to one of its light atoms can be several times too low. The layer's copies are spectators, and whatever the equation names is added to them. Every structure has that same count, which stay whole on the slab but are arranged anew, and its energy is taken against the layer alone, as its own search arranged it, which needn't be the lowest way. What is added can squeeze the spectators into the rest of a small cell, which can cost more than on a wide face at this coverage. Only a metal atom that is added, bare or in a complex, may bond to spectators, and not if one of its ligands is their like. Any other bond to one counts as another species, and so as another step. Whether such a layer would form, or last at a process's temperature, isn't tested here.", "the_layer_alone_in_rev-vdW-DF2": {"copies_by_their_bonds": {"O to 3 Ir": 10}}, "known_errors": ["Against 9 binding energies of H, O and small molecules on Ru, Rh and Ir, derived from measurements, the mean absolute error was 0.33 eV (29% of the mean size) in rev-vdW-DF2, 0.49 (43%) in r²SCAN+rVV10, 0.33 (29%) in optB88-vdW and 0.29 (25%) in RPBE. In rev-vdW-DF2, all of them were too strong. RPBE's error is mostly that of NH₃ and two alkanes, which it binds too weakly or not at all. In rev-vdW-DF2, 7 differences between them of over 0.2 eV (0.61 on average) were 25% off, and 100% had the right sign. So rev-vdW-DF2 missed our pass mark (0.2 eV and 25%, with differences under 50% off and 85% right in sign). Trends between faces are barely tested. No measured case had a halogen, a precursor or a large ligand, or was on Mo or a compound.", "That check is of clean faces. Among spectators only two values were checked, water's binding among O on Ru and CO's barrier to burning among O on Rh (with 0.44 of a layer, against the measured 0.5), and the mean absolute error was 0.18 eV (20% of the mean size) in rev-vdW-DF2, 0.33 (37%) in r²SCAN+rVV10, 0.18 (21%) in optB88-vdW and 0.27 (30%) in RPBE. These are too few for a pass.", "A lower arrangement may exist. A fragment that is no step's reactant has seldom had such a start.", "Of 161 random states and tops on covered faces, a search twice as long from another seed found one lower by over 0.1 eV for 29 (18%), by 1.12 eV at most, and only a higher one for 25. It found one for 1 of the 2 that had none.", "In 14 random cases with no spin in the narrower cells, VASP's r²SCAN+rVV10 gave the saddles' heights over their two ends within 0.008 eV of this program's on average (1.0% of their mean size), and 0.04 eV at worst."], "search": "The learned potential PET-MAD relaxed 56 starts, and then 32 changes to the lowest. Another learned potential relaxed the lowest again. DFT relaxed 5 of the proposed structures.", "reaction": "Cl(g) → Cl*", "its_energy_eV": {"covered": {"rev-vdW-DF2": -2.44, "r²SCAN+rVV10": -2.56, "optB88-vdW": -2.38, "RPBE": -1.83, "range": "0.73 eV, 32% of their mean size (0.18 eV without RPBE)", "signs": "agree"}, "clean": {"rev-vdW-DF2": -3.22, "r²SCAN+rVV10": -3.4, "optB88-vdW": -3.12, "RPBE": -2.56}}, "rise_from_the_clean_face_eV": {"rev-vdW-DF2": 0.78, "r²SCAN+rVV10": 0.84, "optB88-vdW": 0.74, "RPBE": 0.74, "range": "0.10 eV, 13% of their mean size (0.10 eV without RPBE)", "signs": "agree"}, "in_rev-vdW-DF2": {"bonded": "Cl to 1 Ir", "bonded_on_the_clean_face": "Cl to 3 Ir", "bonds_to_the_slab_Å": {"Cl1–Ir(s)": [2.31]}, "bader_charge_e": -0.33, "work_function_eV": {"the_layer_alone": 6.36, "with_it": 6.58}, "wavenumbers_cm-1": "99 105 303", "to_the_nearest_spectators_Å": ["Cl1–O(l) 3.21", "Cl1–O(l) 3.24", "Cl1–O(l) 3.24"], "structure_Å": "Cl1 0.00 0.00 2.24; Ir(s) -0.01 -0.02 -0.07; O(l) 0.08 -3.05 1.24; O(l) -2.64 1.58 1.24; O(l) 2.66 1.49 1.16"}, "run_times": ["a search for a fragment's layers with the learned potential PET-MAD (114 atoms): 1,346 s on 16 vCPUs (AMD EPYC).", "anneals by molecular dynamics, and relaxations with a learned potential, and not DFT (106 atoms): 139 s on one shared H100.", "relaxations with a learned potential, and not DFT, 2 runs (106 to 107 atoms): 1 s each on one shared H100.", "rev-vdW-DF2 relaxation of a slab in our DFT code, 10 runs (106 to 107 atoms): 68 to 493 s each on 16 vCPUs (AMD EPYC, Intel Xeon).", "rev-vdW-DF2 single point on a slab in our DFT code, with a search for lower electronic states, 3 runs (106 to 107 atoms): 48 to 746 s each on 16 vCPUs (AMD EPYC, Intel Xeon).", "a search for a fragment's poses with the learned potential PET-MAD (97 atoms): 55 s on 16 vCPUs (AMD EPYC).", "a search for a fragment's poses among spectators with the learned potential PET-MAD (107 atoms): 317 s on 16 vCPUs (AMD EPYC).", "r²SCAN+rVV10 single point on a slab in our DFT code, with a search for lower electronic states, 2 runs (106 to 107 atoms): 225 to 277 s each on 16 vCPUs (AMD EPYC).", "optB88-vdW single point on a slab in our DFT code, with a search for lower electronic states, 2 runs (106 to 107 atoms): 71 to 116 s each on 16 vCPUs (AMD EPYC).", "RPBE single point on a slab in our DFT code, with a search for lower electronic states, 2 runs (106 to 107 atoms): 48 to 136 s each on 16 vCPUs (AMD EPYC, Intel Xeon).", "rev-vdW-DF2 force constants of an adsorbate by finite differences in our DFT code (107 atoms): 183 s on 16 vCPUs (AMD EPYC)."]}